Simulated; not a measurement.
{"formula": "Cu2HgIn2S5", "space_group": "Cm", "property": "quasiparticle band gap", "method": {"name": "G₀W₀ from HSE06 with the DFT code's correction for the incomplete basis, without phonons or spin–orbit coupling", "program": "The DFT code, with the basis correction from", "known_error": "In our tests on 40 compounds of Cu, G₀W₀ from HSE06 with the basis correction and the self-energy's diagonal alone missed 27 measured band gaps by 0.2 eV on average (by 5% in the median) and by 0.9 at worst, and was too wide in 20 and too narrow in 7. It lay from 0.15 eV above to 0.96 eV above the 13 measured optical gaps, which excitons can lower, and differed from them by 14% in the median. Spin–orbit coupling was included in 1 of those tests."}, "notes": ["Spin–orbit coupling on Hg and In can narrow the gap by tenths of an eV or more where their p or d states form a band edge, above all a degenerate one.", "Coordinates of k are in the reciprocal axes of the conventional cell.", "The remaining notes are on the crystal's structure and ground state.", "r²SCAN puts Cu's and Ag's filled d levels too high, so such a compound's gap is typically 0.6 to 1.1 eV too narrow, and can close."], "caution": "Some of these results are doubtful; see the notes after them.", "values": {"band_gap_eV": 0.97, "gap_type": "direct, or nearly so", "valence_top_at": "Γ", "conduction_bottom_at": "Γ", "least_direct_gap_eV": 0.97, "numerical_error_eV": 0.25, "quasiparticle_weight_at_valence_top": 0.73, "quasiparticle_weight_at_conduction_bottom": 0.79, "gap_between_the_same_states_in_HSE06_eV": 0.75, "gap_between_the_same_states_with_bare_exchange_eV": 7.8, "band_gap_with_spin_orbit_eV": null}, "structure": {"cell": {"a": 20.693, "b": 3.966, "c": 5.594, "beta": 105.4}, "sites": [["Cu", "2a", 0, 0, 0], ["Cu", "2a", 0.1904, 0, 0.1943], ["Hg", "2a", 0.4031, 0, 0.4162], ["In", "2a", 0.5949, 0, 0.6054], ["In", "2a", 0.7924, 0, 0.8068], ["S", "2a", 0.0946, 0, 0.3321], ["S", "2a", 0.2857, 0, 0.526], ["S", "2a", 0.4997, 0, 0.7936], ["S", "2a", 0.6939, 0, 0.9818], ["S", "2a", 0.9012, 0, 0.1216]], "relaxed_in": "r²SCAN", "starting_structure": "a calculated one, made by putting other elements into a structure from the Materials Project or the Crystallography Open Database and relaxing it with the learned potential PET-OMat"}, "ground_state": {"method": "r²SCAN", "program": "dft", "energy_above_hull_meV_per_atom": 13, "band_gap_eV": 0.0, "band_gap_with_spin_orbit_eV": 0.0, "magnetic_order": "none"}, "notes_on_the_results": {"notes": ["Other k-points, in another valley or along a flat band, lie so near an edge in energy that whether the gap is direct is too close to tell. Taken at face value, the valence band is 0.01 eV lower at the zone-boundary point k = (1, 0, 0) than at Γ.", "On 72 k-points, with the screening and the empty bands cut off at 100 eV, G₀W₀'s gap is an unconverged 0.52 eV between the final edge states. Extrapolating the mesh, from 25 and 72 points, changes that by +0.04 eV. The DFT code's own correction for the incomplete basis, taken from two further runs on that finer mesh, one without it and one with it and with the program's own choice of bands and screening cutoff, changes it by +0.41 eV. The numerical error is about ±0.25 eV, mostly from the basis. The basis's share of that error isn't measured for this crystal, but is taken as 40% of the correction, and at least 0.25 eV.", "The compact d levels of Cu converge very slowly with the basis in GW, so where they form a band edge, the gap rests on the DFT code's correction for that basis, and may be off by a few tenths of an eV.", "The gap with spin–orbit coupling isn't given. The coupling's effect is taken from r²SCAN's band edges, and without a hybrid the crystal has hardly any gap.", "As is usual, this G₀W₀ takes only the self-energy's diagonal, and linearises the quasiparticle equation. The weights Z are from the runs without the basis correction.", "The DFT code gives the quasiparticle levels and their correction for the basis, and our own scripts extrapolate them in k-points and interpolate them onto a denser mesh of k-points."]}, "run_times": {"this_property": ["G₀W₀@HSE06 quasiparticle energies with their ground state (10 atoms, 25 k-points, 559 bands, 100 eV screening cutoff): 44 s on 16 vCPUs (AMD EPYC).", "G₀W₀@HSE06 quasiparticle energies with their ground state (10 atoms, 72 k-points, 559 bands, 100 eV screening cutoff): 90 s on 60 vCPUs (Intel Xeon).", "r²SCAN single point with band energies (10 atoms, 192 k-points, bands at 26 k-points): 29 s on 4 vCPUs (AMD EPYC).", "G₀W₀@HSE06 quasiparticle energies without the basis correction, with their ground state (10 atoms, 72 k-points, 559 bands, 100 eV screening cutoff): 40 min on 4 vCPUs (Intel Xeon).", "G₀W₀@HSE06 quasiparticle energies with the basis correction, with their ground state (10 atoms, 72 k-points, 342 bands, 100 eV screening cutoff): 31 min on 4 vCPUs (Intel Xeon).", "Together these used 6.5 vCPU-hours."]}}